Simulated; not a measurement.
{"formula": "Ca4PrO(BO3)3", "space_group": "Cm", "property": "the electronic and static permittivities, Born charges and optical vibrations at Γ", "method": {"name": "the dielectric response, starting from the crystal as relaxed in HSE06", "program": "our DFT code", "run_in": "HSE06", "as_run": ["Our DFT code calculated the response to a field and the vibrations at Γ by perturbation theory in HSE06, for the relaxed crystal. The force constants come from a coarser k-mesh than usual, and are corrected by the change that r²SCAN shows between the two."], "by_quantity": ["birefringence: HSE06, of the electrons alone, at long wavelengths; in size", "refractive index: HSE06, of the electrons alone, at long wavelengths"], "in_general": "Perturbation theory gives the electronic permittivity and, except in most magnets, the Born charges. Where it can't take the ground state's functional, another stands in. Harmonic vibrations give the ions' part. Against measurements, r²SCAN's electronic permittivity was typically 5% off (HSE06's 2%), at worst 31% high or 66% low, and the top frequency 3%. Across 120 crystals, r²SCAN's static permittivity was typically 4% off below 20, and 21% above. Our DFT code gives the electrons' response and force constants. A repeat uses VASP. Our own scripts take slopes where runs give only forces or Berry phases, impose symmetry and sum rules, find the modes, and apply Gonze and Lee's formulas.", "caveats": ["Our PAW files hold the 4f electrons of Pr in the core, as those of a trivalent ion, so its 4f moments and levels are left out unless a method treats that shell by name."]}, "notes": ["Our DFT code calculated the response to a field and the vibrations at Γ by perturbation theory in HSE06, for the relaxed crystal. The force constants come from a coarser k-mesh than usual, and are corrected by the change that r²SCAN shows between the two."], "caution": "Some of these results are doubtful; see the notes after them.", "values": {"electronic_permittivity": 2.9, "static_permittivity": null, "refractive_index": 1.703, "birefringence": 0.032, "lowest_optical_vibration_at_Γ_in_cm⁻¹": -22, "highest_vibration_at_Γ_without_the_longitudinal_shift_in_cm⁻¹": 1368, "highest_vibration_at_Γ_with_the_longitudinal_shift_in_cm⁻¹": 1380}, "structure": {"cell": {"a": 8.149, "b": 16.039, "c": 3.621, "beta": 101.47}, "sites": [["Ca", "4b", 0, 0.1138, 0], ["Ca", "4b", 0.1271, 0.319, 0.3369], ["Pr", "2a", 0.3553, 0, 0.6695], ["B", "2a", 0.7392, 0, 0.3759], ["B", "4b", 0.3106, 0.1957, 0.7555], ["O", "2a", 0.1761, 0, 0.0872], ["O", "2a", 0.5668, 0, 0.281], ["O", "4b", 0.1575, 0.8303, 0.5578], ["O", "4b", 0.3241, 0.4255, 0.4229], ["O", "4b", 0.322, 0.2706, 0.9407], ["O", "4b", 0.4513, 0.1469, 0.7622]], "relaxed_in": "HSE06", "starting_structure": "a measured one from the Crystallography Open Database"}, "notes_on_the_results": {"notes": ["Electronic permittivity ε∞, with the ions held: 2.92 along b, and from 2.83 to 2.94 in the plane of a and c, with a mean of 2.90. Well below the gap and above the vibrations, the mean gives a refractive index of 1.703, and the birefringence is 0.032.", "Born charges in e, as means over directions, with their range over an element's sites: Ca +2.37 to +2.41, Pr +3.80, B +1.93 to +2.10, O −2.37 to −1.84.", "The static permittivity is too unsure to count as a result. A polar vibration, at 22i cm⁻¹, is too near zero to tell whether the crystal would distort, since for such a vibration a real frequency under 26 cm⁻¹ can't be told from an imaginary one. From the electrons and the real vibrations alone, the static permittivity would be 14.1 along b, and from 8.65 to 10.2 in the plane of a and c, with a mean of 11.0.", "Optical vibrations at Γ, without the longitudinal shift, run from 22i to 1368 cm⁻¹, and number 51. The lowest one's kinetic energy is 53% O, 24% Ca and 23% Pr, and the highest one's 71% B and 29% O. With the field that a long polar wave brings, the highest frequency in any direction is 1380 cm⁻¹.", "By site, the lowest vibration's kinetic energy is 23% Pr, 21% O3, 16% Ca2 and 15% O5."], "on_the_method": {"caveats": ["The static permittivity is too unsure to count as a result. A polar vibration, at 22i cm⁻¹, is too near zero to tell whether the crystal would distort, since for such a vibration a real frequency under 26 cm⁻¹ can't be told from an imaginary one."]}}, "run_times": {"this_calculation": ["Our DFT code, HSE06 DFPT Γ-point phonons with their ground state (18 atoms, 20 k-points): 80 min on 16 vCPUs (AMD EPYC).", "Our DFT code, r²SCAN DFPT Γ-point phonons with their ground state, 2 runs (18 atoms): 3.8 min (20 k-points) and 5.2 min (48 k-points) on 16 vCPUs (AMD EPYC).", "Our DFT code, HSE06 single point (18 atoms, 10 k-points): 20 s on 16 vCPUs (AMD EPYC).", "Our DFT code, HSE06 DFPT permittivity and Born charges with their ground state (18 atoms, 10 k-points): 1.8 min on 16 vCPUs (AMD EPYC).", "Together these used 24 vCPU-hours."]}}